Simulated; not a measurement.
{"formula": "Sc5Ga4", "space_group": "C2/m", "property": "orbital make-up of the electronic states", "method": {"name": "r²SCAN, with Löwdin's projections of the states", "program": "our DFT code", "known_error": "In our tests on 61 crystals, our DFT code and VASP agreed within 0.05 eV on a centre and 1 point on a share nine times in ten, but another choice of orbitals often changes a share by 10 to 60% of itself, and typically moves a centre by 0.1 eV, or by 0.3 for an early metal's d and 0.7 for a metal's p."}, "notes": ["Our DFT code projects the states on free atoms' orbitals, made orthogonal by Löwdin's method, and our own script averages over energy, so counts and shares are approximate.", "A shell's centre is the mean energy of the middle 80% of its filled states, over all its element's atoms, and its marks are the means around their 10% and 90% points. Its count includes its share of the bonds, so a formally empty shell has one too.", "Energies are from the Fermi level, and states are counted down to −17 eV. A shell may have gaps between its marks, so its centre is a mean and needn't be a level. Weight in a distant band can pull a mark far out, and the centre too.", "Densities of states are of both spins, and are converged to about 5%, except beside narrow peaks and in dips. Those at the Fermi level are averaged over about 0.1 eV, so beside a steep edge they take in its tail.", "The rest of the states lies in shells that aren't named, such as most elements' outer s, or in no orbital, as between the atoms. Most metals' empty p shells aren't projected on, so their neighbours' counts and shares take in part of that weight.", "The d shell of Sc is wide enough to take in part of the neighbours' states, so its weight in the filled states and at the Fermi level can be too high."], "structure": {"cell": {"a": 10.144, "b": 4.185, "c": 9.372, "beta": 112.96}, "sites": [["Sc", "2a", 0, 0, 0], ["Sc", "4i", 0.0954, 0, 0.3883], ["Sc", "4i", 0.244, 0, 0.8249], ["Ga", "4i", 0.3741, 0, 0.3891], ["Ga", "4i", 0.4477, 0, 0.1607]], "relaxed_in": "r²SCAN", "starting_structure": "a calculated one from the Alexandria database"}, "values": {"filled_shells": {"Sc 3d": {"electrons_per_atom": 1.8, "centre_eV": -1.28, "lower_mark_eV": -4.7, "upper_mark_eV": -0.2}, "Ga 4s": {"electrons_per_atom": 1.2, "centre_eV": -6.36, "lower_mark_eV": -8.4, "upper_mark_eV": -3.0}, "Ga 4p": {"electrons_per_atom": 2.7, "centre_eV": -2.05, "lower_mark_eV": -5.5, "upper_mark_eV": -0.6}}, "states_at_the_fermi_level_per_eV_per_atom": 0.61, "mean_states_per_eV_per_atom_in_ranges_from_the_fermi_level": {"−1.5 to 0 eV": 0.81, "−0.3 to 0 eV": 0.77, "0 to 0.3 eV": 0.68, "0 to 1.5 eV": 0.75}, "shares_at_the_fermi_level_percent": {"Sc 3d": 75, "Ga 4p": 18, "Ga 4s": 1, "the rest": 7}, "states_at_the_fermi_level_per_eV_per_atom_of_its_element": {"Sc 3d": 0.82, "Ga 4s": 0.011, "Ga 4p": 0.24}}, "ground_state": {"method": "r²SCAN", "program": "our DFT code", "energy_above_hull_meV_per_atom": 39, "magnetic_order": "none"}, "notes_on_the_results": {"notes": ["Within 1.5 eV of the Fermi level the density of states, per eV and atom and averaged over about 0.1 eV, is highest (1.11) at −0.80 eV. Within 1.5 eV of the Fermi level it is lowest (0.56) at −1.45 eV.", "The remaining notes are on the crystal's structure and ground state.", "Another structure of this formula, one from OQMD in space group P2_1/c, lies 24 meV per atom below the crystal."]}, "run_times": {"this_property": ["Our DFT code, r²SCAN single point with density of states (9 atoms, 10×10×10 k-mesh, 18×18×18 k-mesh for the density of states): 1.9 min on 16 vCPUs (AMD EPYC)."]}}